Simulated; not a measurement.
{"formula": "Eu2YTaO6", "space_group": "P2_1/c", "property": "orbital make-up of the electronic states", "method": {"name": "r²SCAN, with Löwdin's projections of the states", "program": "our DFT code", "known_error": "In our tests on 61 crystals, our DFT code and VASP agreed within 0.05 eV on a centre and 1 point on a share nine times in ten, but another choice of orbitals often changes a share by 10 to 60% of itself, and typically moves a centre by 0.1 eV, or by 0.3 for an early metal's d and 0.7 for a metal's p."}, "notes": ["Our DFT code projects the states on free atoms' orbitals, made orthogonal by Löwdin's method, and our own script averages over energy, so counts and shares are approximate.", "A shell's centre is the mean energy of the middle 80% of its filled states, over all its element's atoms, and its marks are the means around their 10% and 90% points. Its count includes its share of the bonds, so a formally empty shell has one too.", "What a shell has below the lowest energy that is counted, as in the 2s bands of N, O and F, is left out, so its count can be short.", "Energies are from the valence-band top, and states are counted down to −12 eV. A shell may have gaps between its marks, so its centre is a mean and needn't be a level. Weight in a distant band can pull a mark far out, and the centre too.", "The shares of the highest filled and the lowest empty state are means over any states that are degenerate with them. Those within 0.3 eV can differ, since a flatter band nearby can outweigh that state.", "The rest of the states lies in shells that aren't named, such as most elements' outer s, or in no orbital, as between the atoms. Most metals' empty p shells aren't projected on, so their neighbours' counts and shares take in part of that weight.", "The d shells of Eu and Y are wide enough to take in part of the neighbours' states, so their weight in the filled states can be too high.", "These states are calculated without spin–orbit coupling, which would split Eu 4f and Ta 5d.", "The remaining notes are on the crystal's structure and ground state.", "r²SCAN can make the volume of a compound of divalent Eu 5% too small.", "r²SCAN puts europium's filled 4f states too high, so the real gap may be much wider than r²SCAN's.", "With spin–orbit coupling a gap in r²SCAN is usually too narrow, so it needn't be nearer the real one than the gap without.", "r²SCAN can choose the wrong magnetic order, or give one to a crystal that really has none."], "caution": "The crystal's structure or ground state is in some doubt; see the notes after the results.", "values": {"filled_shells": {"Eu 5d": {"electrons_per_atom": 0.8, "centre_eV": -5.85, "lower_mark_eV": -7.4, "upper_mark_eV": -4.1}, "Eu 4f": {"electrons_per_atom": 6.9, "centre_eV": -0.08, "lower_mark_eV": -0.2, "upper_mark_eV": 0.0}, "Y 4d": {"electrons_per_atom": 1.2, "centre_eV": -6.09, "lower_mark_eV": -7.6, "upper_mark_eV": -3.8}, "Ta 5d": {"electrons_per_atom": 2.4, "centre_eV": -7.02, "lower_mark_eV": -7.6, "upper_mark_eV": -5.1}, "O 2p": {"electrons_per_atom": 4.9, "centre_eV": -5.57, "lower_mark_eV": -7.3, "upper_mark_eV": -4.3}}, "shares_within_0.3_eV_of_the_valence_band_top_percent": {"Eu 4f": 97, "O 2p": 1, "Ta 5d": 1}, "shares_within_0.3_eV_of_the_conduction_band_bottom_percent": {"Ta 5d": 53, "Y 4d": 20, "Eu 4f": 9, "Eu 5d": 8, "O 2p": 8, "the rest": 2}, "shares_of_the_highest_filled_state_percent": {"Eu 4f": 97, "O 2p": 2, "Eu 5d": 1}, "shares_of_the_lowest_empty_state_percent": {"Ta 5d": 51, "Y 4d": 25, "Eu 5d": 11, "Eu 4f": 6, "O 2p": 5, "the rest": 1}}, "structure": {"cell": {"a": 5.759, "b": 5.888, "c": 10.001, "beta": 124.89}, "sites": [["Eu", "4e", 0.2625, 0.0464, 0.7497], ["Y", "2a", 0, 0, 0], ["Ta", "2d", 0.5, 0, 0.5], ["O", "4e", 0.1729, 0.029, 0.2658], ["O", "4e", 0.2702, 0.6947, 0.0472], ["O", "4e", 0.3613, 0.2235, 0.0522]], "relaxed_in": "r²SCAN", "starting_structure": "a guess, made by putting other elements into another crystal's structure, and relaxing or resizing it with learned potentials"}, "ground_state": {"method": "r²SCAN", "program": "our DFT code", "energy_above_hull_meV_per_atom": 0, "magnetic_order": "antiferromagnetic"}, "notes_on_the_results": {"notes": ["The remaining notes are on the crystal's structure and ground state.", "Learned potentials relaxed some other structures of this formula and put them higher, and DFT didn't calculate them, so one may still be lower.", "Going by its formulas, the lowest mixture of competing phases holds more trivalent Eu than the crystal does. r²SCAN binds that ion too weakly, and so puts the crystal too low against that mixture."]}, "run_times": {"this_property": ["Our DFT code, r²SCAN single point with density of states (20 atoms, 100 k-points, 700-point k-mesh for the density of states, spin-polarised): 3.1 min on 16 vCPUs (AMD EPYC)."]}}